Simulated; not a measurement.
{"material": "amorphous SiO₂/largely crystalline HfO₂ with an oxide layer of 50% Ba and 50% Dy", "family": "dipole layers between amorphous silica and largely crystalline hafnia", "design": {"dopant": "Dy", "codopant": "Ba", "share": 50}, "added_cations_1e14_per_cm2": {"Ba": 3.63, "Dy": 3.63}, "method": "Learned potentials made this structure. NEP89 quenched the two films, and PET-MAD relaxed them, and then, with every mass set to 25 u, melted the middle of the stack at 5000 K, held it at 3200 K for 4.5 ps, cooled it to 1400 K in 9 ps and then to 100 K, and relaxed it. r²SCAN in our DFT code at 500 eV (PAW, Γ point, dipole correction) then relaxed it for up to 12 steps, towards 0.12 eV/Å. Atoms tagged 0 stayed where the potentials put them, and those tagged 2 moved as one body. The undoped stacks' and crystalline oxides' values were calculated beforehand in our DFT code, with the same PAW files. A threshold shift is the vacuum step of a blank, which is the same stack with a layer of HfO₂, less this stack's. The learned potential is poor for open 4f shells, so it melted Y in place of Dy, and only the DFT relaxation tells the two apart. There Dy is trivalent, with its 4f electrons held in the core, so their levels are left out of the gap.", "check_against_measurements": "This method missed its check: for six elements, differences between mean shifts were 0.32 V off, where 0.25 was allowed and predicting no change gives 0.44. That supports a large change's direction, and not its size. The other quantities are unchecked. No measured shift was compared for Ba. Measured with Dy alone, in other stacks: about −0.25 V from a 1 nm cap, of which an unknown share reached the interface (Van Elshocht et al., Journal of Vacuum Science and Technology B 27, 209, 2009).", "limits": "There is no silicon channel, gate metal or fixed charge, and the layer was put at the interface by hand. The potentials have no explicit long-range electrostatics. PET-MAD's energies favour large dipoles more than r²SCAN's do, so it probably exaggerates differences between layers. The slab's free faces can set its gap. The melt's height is fixed by an assumed volume for each oxide, which the added thickness mostly repeats.", "note": "This is one small glass. Its step scatters from glass to glass by 0.6 to 1.2 V, depending on the layer, so only the mean of many is a prediction. A state's shares are as our DFT code divides it among the atoms, and another division would give other shares.", "caution": "Some of these results are doubtful; see the notes after them.", "zero_of_the_shifts": "The blank only adds HfO₂ to HfO₂, which should shift nothing, yet its vacuum step lies 0.26 ± 0.05 V from that of the stack with no layer, for an unknown cause. So the zero of these shifts is unsure by about that much, and those from the blank were mostly more negative than the measured ones.", "threshold_shift_of_all_cells_V": {"mean": -0.98, "standard_error": 0.08, "cells": 128, "mean_from_the_stack_with_no_layer": -0.715}, "r2SCAN": {"vacuum_step_hafnia_less_silica_eV": -0.708, "slab_gap_eV": 3.819, "highest_filled_state_shares": {"O": 0.95, "Si": 0.0, "Hf": 0.04, "Dy": 0.0, "Ba": 0.0}, "lowest_empty_state_shares": {"O": 0.4, "Si": 0.0, "Hf": 0.6, "Dy": 0.0, "Ba": 0.0}, "threshold_shift_V": 0.161, "largest_force_left_eV_per_angstrom": 0.062, "dopants": {"Ba": {"effective_coordination_number": 5.13, "oxygen_bond_angstrom": 2.697, "share_of_its_oxygens_on_Si": 0.48, "share_of_its_oxygens_on_Hf": 0.61}, "Dy": {"effective_coordination_number": 6.14, "oxygen_bond_angstrom": 2.302, "share_of_its_oxygens_on_Si": 0.33, "share_of_its_oxygens_on_Hf": 0.71}}, "Si_O_Si_bridges": 43, "oxygens_on_one_Si": 10, "O_O_bonds": 0}, "structure_from_the_learned_potentials": {"cell_angstrom": [10.5, 10.5, 29.0], "elements": "O O Si Si O O O O O Si O O O Si Si Si O O Si O Si O O Si O Si O Si O O O O O O O Si Si O Si O Si Si Si O O O Si Si O Si O O O O Si O O Si O O O O O O Si O O O O O Si O Hf O O O O Hf Hf Hf O O O O O Hf O Hf O Hf O O O O Hf Hf O O Hf O O O Hf Hf Hf O O O O Hf O O Hf O O Hf Hf O O O O O O O O Hf O Hf O O O O Hf O O O Hf Hf O Hf O O Hf O O O Dy O Ba O O O O Dy O Ba Dy Ba Ba O O Dy", "tags": "010111000101001111101011001110110110000000100001010000011011101101010011221212221111212121112222121211121222112221121122122111121112122122211212111111111111111111", "positions_angstrom": [[4.548, 9.423, 6.063], [9.798, 3.469, 9.171], [1.286, 8.733, 8.672], [0.582, 2.511, 9.547], [4.672, 1.531, 12.739], [4.43, 9.516, 12.606], [8.358, 1.677, 8.233], [8.595, 7.397, 7.526], [8.01, 4.345, 7.338], [4.53, 6.238, 10.083], [7.079, 8.586, 5.573], [0.289, 1.452, 10.717], [4.397, 6.359, 8.45], [4.321, 5.8, 6.953], [4.318, 7.892, 12.404], [3.817, 0.367, 11.994], [8.977, 8.73, 9.896], [5.473, 1.222, 15.241], [9.332, 5.934, 11.588], [0.946, 1.65, 8.215], [9.341, 7.371, 9.01], [2.76, 8.645, 7.984], [6.009, 1.499, 9.487], [2.802, 3.416, 14.217], [8.089, 6.135, 5.347], [7.242, 4.876, 5.994], [7.69, 9.396, 12.324], [4.387, 1.826, 9.54], [5.553, 7.035, 13.005], [6.336, 0.711, 5.091], [4.251, 7.703, 10.788], [4.258, 3.113, 10.511], [6.229, 2.314, 7.13], [5.895, 5.547, 10.424], [2.555, 3.533, 12.584], [0.662, 1.818, 6.604], [0.393, 9.435, 5.997], [3.767, 2.085, 8.065], [6.037, 2.273, 5.533], [2.039, 2.406, 6.028], [8.977, 3.139, 7.802], [6.831, 1.205, 8.131], [0.957, 0.065, 11.24], [0.237, 0.528, 5.698], [6.647, 10.227, 7.51], [4.456, 2.57, 5.392], [3.451, 2.866, 6.648], [8.986, 8.964, 11.533], [1.895, 8.942, 5.555], [2.898, 3.924, 11.047], [9.952, 2.892, 6.519], [6.951, 3.549, 5.021], [3.434, 4.455, 6.93], [9.718, 8.455, 5.404], [8.378, 7.651, 5.939], [3.84, 0.556, 10.368], [1.801, 3.427, 9.984], [3.227, 8.516, 6.41], [9.36, 7.491, 12.182], [3.243, 5.451, 10.781], [2.196, 0.351, 12.271], [3.613, 6.975, 6.083], [4.49, 3.568, 14.3], [7.57, 3.43, 16.268], [6.135, 9.835, 6.013], [8.871, 6.132, 9.985], [0.512, 7.299, 8.848], [0.201, 5.221, 11.776], [0.296, 9.447, 7.61], [5.799, 5.492, 6.387], [5.474, 2.239, 14.016], [1.42, 9.589, 10.031], [1.5, 0.136, 22.449], [5.335, 8.89, 21.97], [6.637, 7.094, 20.39], [0.132, 0.14, 23.922], [9.637, 7.38, 19.495], [9.337, 1.886, 23.549], [1.5, 7.136, 22.448], [9.337, 8.884, 23.552], [6.575, 5.44, 18.152], [9.35, 3.729, 19.856], [4.116, 6.828, 19.596], [1.352, 3.43, 20.405], [5.38, 7.139, 23.928], [6.253, 7.367, 16.929], [8.192, 0.136, 23.978], [5.53, 5.433, 19.854], [2.612, 1.886, 22.165], [7.998, 3.824, 18.188], [2.43, 4.799, 14.986], [6.906, 2.902, 13.597], [0.133, 7.139, 23.922], [8.192, 3.636, 23.976], [4.085, 8.885, 23.553], [6.749, 7.136, 22.454], [4.29, 3.339, 19.511], [0.085, 5.392, 21.965], [2.637, 6.818, 18.067], [7.86, 1.886, 22.166], [2.198, 2.217, 15.077], [1.465, 0.377, 20.331], [7.979, 4.426, 14.651], [1.5, 3.636, 22.448], [4.46, 8.984, 19.832], [8.192, 7.135, 23.979], [5.381, 0.138, 23.927], [7.861, 5.387, 22.165], [9.465, 0.02, 19.702], [2.736, 2.094, 19.739], [7.863, 8.885, 22.166], [5.381, 3.638, 23.928], [4.084, 5.386, 23.554], [9.89, 4.33, 15.037], [6.693, 3.713, 20.326], [4.085, 1.885, 23.555], [9.813, 7.389, 17.085], [4.208, 6.744, 16.749], [0.086, 8.89, 21.966], [5.334, 5.391, 21.971], [1.301, 7.101, 16.605], [0.132, 3.637, 23.92], [2.94, 3.637, 23.976], [4.148, 0.581, 19.537], [9.179, 7.47, 15.225], [5.8, 1.86, 19.841], [0.12, 9.13, 17.744], [6.75, 0.135, 22.455], [5.612, 8.83, 18.324], [9.53, 5.355, 17.8], [9.602, 2.43, 17.692], [2.94, 0.136, 23.977], [0.06, 5.467, 19.726], [0.085, 1.891, 21.963], [2.614, 8.886, 22.162], [6.542, 0.008, 20.394], [9.336, 5.386, 23.55], [6.748, 3.636, 22.454], [5.334, 1.891, 21.97], [10.29, 1.883, 19.561], [1.431, 7.096, 20.266], [2.939, 7.136, 23.975], [0.647, 9.032, 19.609], [2.612, 5.386, 22.164], [7.008, 1.98, 18.353], [2.684, 8.833, 18.767], [7.882, 8.844, 19.632], [10.27, 9.842, 12.03], [7.798, 0.698, 16.349], [1.588, 5.116, 18.386], [6.69, 5.944, 15.258], [6.124, 8.614, 15.439], [1.541, 2.017, 18.214], [7.441, 7.766, 13.827], [7.962, 8.213, 17.553], [7.11, 3.647, 10.942], [4.424, 5.958, 14.67], [3.496, 10.297, 15.853], [0.798, 6.546, 13.909], [8.182, 5.345, 12.643], [3.166, 7.397, 13.443], [0.739, 3.68, 16.649]]}, "structure_after_r2SCAN": {"cell_angstrom": [10.5, 10.5, 29.0], "elements": "O O Si Si O O O O O Si O O O Si Si Si O O Si O Si O O Si O Si O Si O O O O O O O Si Si O Si O Si Si Si O O O Si Si O Si O O O O Si O O Si O O O O O O Si O O O O O Si O Hf O O O O Hf Hf Hf O O O O O Hf O Hf O Hf O O O O Hf Hf O O Hf O O O Hf Hf Hf O O O O Hf O O Hf O O Hf Hf O O O O O O O O Hf O Hf O O O O Hf O O O Hf Hf O Hf O O Hf O O O Dy O Ba O O O O Dy O Ba Dy Ba Ba O O Dy", "tags": "010111000101001111101011001110110110000000100001010000011011101101010011221212221111212121112222121211121222112221121122122111121112122122211212111111111111111111", "positions_angstrom": [[4.548, 9.423, 6.063], [9.8, 3.457, 9.17], [1.286, 8.733, 8.672], [0.619, 2.542, 9.533], [4.725, 1.532, 12.644], [4.556, 9.513, 12.501], [8.358, 1.677, 8.233], [8.595, 7.397, 7.526], [8.01, 4.345, 7.338], [4.587, 6.238, 10.058], [7.079, 8.586, 5.573], [0.412, 1.5, 10.736], [4.397, 6.359, 8.45], [4.321, 5.8, 6.953], [4.44, 7.902, 12.325], [3.862, 0.342, 11.966], [9.018, 8.769, 9.813], [5.432, 1.226, 15.202], [9.378, 5.903, 11.453], [0.946, 1.65, 8.215], [9.35, 7.383, 8.977], [2.76, 8.645, 7.984], [6.007, 1.478, 9.484], [2.874, 3.441, 14.081], [8.089, 6.135, 5.347], [7.242, 4.876, 5.994], [7.735, 9.333, 12.207], [4.388, 1.824, 9.531], [5.668, 7.016, 12.886], [6.336, 0.711, 5.091], [4.353, 7.718, 10.712], [4.285, 3.139, 10.458], [6.229, 2.314, 7.13], [5.941, 5.51, 10.357], [2.554, 3.532, 12.474], [0.662, 1.818, 6.604], [0.393, 9.435, 5.997], [3.767, 2.085, 8.065], [6.037, 2.273, 5.533], [2.039, 2.406, 6.028], [8.977, 3.139, 7.802], [6.831, 1.205, 8.131], [1.014, 0.077, 11.24], [0.237, 0.528, 5.698], [6.647, 10.227, 7.51], [4.456, 2.57, 5.392], [3.451, 2.866, 6.648], [9.058, 8.966, 11.443], [1.895, 8.942, 5.555], [2.922, 3.955, 10.958], [9.952, 2.892, 6.519], [6.951, 3.549, 5.021], [3.434, 4.455, 6.93], [9.718, 8.455, 5.404], [8.378, 7.651, 5.939], [3.803, 0.57, 10.338], [1.85, 3.488, 9.856], [3.227, 8.516, 6.41], [9.511, 7.476, 12.013], [3.284, 5.486, 10.765], [2.25, 0.288, 12.285], [3.613, 6.975, 6.083], [4.555, 3.56, 14.156], [7.754, 3.38, 16.112], [6.135, 9.835, 6.013], [8.851, 6.132, 9.893], [0.512, 7.299, 8.848], [0.206, 5.11, 11.595], [0.296, 9.447, 7.61], [5.799, 5.492, 6.387], [5.506, 2.196, 13.95], [1.43, 9.586, 10.026], [1.783, 0.137, 22.151], [5.618, 8.891, 21.672], [6.946, 7.086, 20.104], [0.414, 0.141, 23.624], [9.956, 7.419, 19.189], [9.62, 1.887, 23.252], [1.782, 7.137, 22.15], [9.62, 8.885, 23.254], [6.884, 5.446, 17.906], [9.636, 3.705, 19.639], [4.416, 6.876, 19.358], [1.628, 3.451, 20.107], [5.663, 7.14, 23.63], [6.523, 7.363, 16.698], [8.474, 0.137, 23.68], [5.804, 5.44, 19.569], [2.895, 1.887, 21.868], [8.262, 3.789, 18.004], [2.552, 4.828, 14.854], [6.96, 2.825, 13.519], [0.415, 7.14, 23.625], [8.474, 3.638, 23.679], [4.367, 8.886, 23.255], [7.031, 7.137, 22.156], [4.576, 3.373, 19.233], [0.367, 5.393, 21.667], [2.891, 6.816, 17.87], [8.143, 1.887, 21.868], [2.202, 2.28, 14.939], [1.746, 0.404, 20.03], [8.116, 4.356, 14.503], [1.782, 3.637, 22.151], [4.758, 9.006, 19.562], [8.474, 7.136, 23.681], [5.663, 0.139, 23.629], [8.143, 5.388, 21.867], [9.747, 0.005, 19.466], [3.021, 2.136, 19.461], [8.145, 8.886, 21.868], [5.663, 3.639, 23.63], [4.367, 5.387, 23.256], [10.035, 4.296, 14.798], [6.98, 3.714, 20.015], [4.368, 1.886, 23.257], [10.07, 7.397, 16.864], [4.475, 6.736, 16.572], [0.368, 8.892, 21.668], [5.617, 5.392, 21.673], [1.546, 7.096, 16.428], [0.414, 3.638, 23.623], [3.222, 3.638, 23.679], [4.411, 0.615, 19.152], [9.4, 7.382, 15.02], [6.067, 1.852, 19.553], [0.409, 9.203, 17.444], [7.032, 0.136, 22.157], [5.911, 8.852, 18.075], [9.82, 5.334, 17.568], [9.901, 2.441, 17.473], [3.222, 0.137, 23.679], [0.364, 5.43, 19.447], [0.367, 1.892, 21.666], [2.896, 8.888, 21.864], [6.767, -0.008, 20.109], [9.619, 5.387, 23.253], [7.031, 3.638, 22.156], [5.616, 1.892, 21.672], [10.563, 1.856, 19.31], [1.739, 7.074, 19.941], [3.222, 7.137, 23.678], [0.919, 9.05, 19.312], [2.895, 5.388, 21.866], [7.346, 1.908, 18.144], [2.962, 8.87, 18.501], [8.155, 8.849, 19.375], [10.281, 9.893, 11.999], [7.803, 0.532, 16.048], [1.891, 5.076, 18.131], [6.854, 5.891, 15.082], [6.525, 8.608, 15.229], [1.9, 1.981, 17.888], [7.625, 7.623, 13.628], [8.237, 8.224, 17.324], [7.109, 3.587, 10.926], [4.56, 5.939, 14.535], [3.138, 10.643, 16.223], [0.953, 6.49, 13.673], [8.22, 5.38, 12.522], [3.293, 7.368, 13.334], [0.924, 3.73, 16.42]]}, "notes_on_the_results": {"known_limit": "Where our DFT code holds a lanthanide's 4f shell in the core, it uses pslibrary's PAW files with an added f projector. That projector was set by agreement with VASP, so a repeat in VASP isn't wholly independent. "}, "run_times": ["melt and quench of 2 cells with the learned potential PET-MAD, 64 runs (162 atoms): 2,044 to 5,319 s each on 4 vCPUs (AMD EPYC, Intel Xeon).", "r²SCAN relaxation in our DFT code, 128 runs (162 atoms): 120 to 1,355 s each on 16 vCPUs (AMD EPYC, Intel Xeon).", "HSE06 single point in our DFT code, 4 runs (162 atoms): 487 to 841 s each on 16 vCPUs (AMD EPYC)."]}